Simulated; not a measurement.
{"formula": "Zn8Se7S", "space_group": "F-43m", "property": "point defect", "of": {"defect": "interstitial H"}, "method": {"name": "r²SCAN supercell at one k-point, searched from several starting structures in PBEsol, corrected for its size, and set against HSE06's band edges, with the energies of the states that are stable or nearly so from a larger supercell of 128 atoms", "program": "VASP 6.6.1, with our DFT code for the band edges and the permittivity, and pydefect 0.10.1 for the correction", "known_error": "Hydrogen's levels were 0.07 eV from measured ones on average in eight semiconductors; formation energies were 0.5 eV off for Schottky and Frenkel pairs, nearly all in halides, and a like calculation of neutral oxygen vacancies was 0.8 eV off; those tests had no larger supercell."}, "notes": ["H₂ is taken as no richer than at 1000 K and 1 bar, and all else is at 0 K. Steam and hydrogen's other gaseous compounds are counted only as solids at 0 K, so in a crystal that hydrogen reduces easily the true formation energy is higher.", "Only its likeliest places were calculated, so a lower one may have been missed. Only the nearest neighbours are listed, so longer bonds may be left out. HSE06 often makes so wide a gap too narrow, by a few tenths of an eV or, in the widest, by over 2 eV, so levels may lie further from one edge or both than is given, and one just inside the true gap may be missed. The edges' error also passes into the formation energies of charged states, and of those with a shallow or localised carrier.", "The remaining notes are on the crystal's structure and ground state.", "The gap in r²SCAN is typically 20 to 30% too narrow, by our tests."], "values": {"host_band_gap_eV": 2.47, "stable_charges": [1, -1], "transition_levels": [{"charges": "+1/-1", "above_valence_band_eV": 1.72, "below_conduction_band_eV": 0.76}], "formation_energy_with_fermi_level_at_valence_band_top_eV": {"+1": 0.58, "-1": 4.01}, "formation_energy_with_fermi_level_in_mid_gap_eV": 1.82, "growth_for_these_energies": {"favours_the_defect": "most", "chemical_potentials_from_elements_at_0_K_eV": {"H": -0.71}, "in_equilibrium_with": ["H₂ gas at 1000 K and 1 bar"]}}, "structure": {"cell": {"a": 11.264}, "sites": [["Zn", "16e", 0.1252, 0.1252, 0.1252], ["Zn", "16e", 0.6216, 0.6216, 0.6216], ["Se", "4a", 0, 0, 0], ["Se", "24g", 0.5006, 0.25, 0.25], ["S", "4b", 0.5, 0.5, 0.5]], "relaxed_in": "r²SCAN", "starting_structure": "an ordered model of a disordered alloy, made by putting other elements into a structure from the Materials Project or the Crystallography Open Database and relaxing it with the learned potential PET-OMat"}, "ground_state": {"method": "r²SCAN", "program": "our DFT code", "energy_above_hull_meV_per_atom": 5, "magnetic_order": "none"}, "notes_on_the_results": {"notes": ["Charges from +1 to −1 were calculated, in a supercell of 64 atoms whose images lie 11.3 Å apart. There, at one mean-value k-point, away from Γ, VASP relaxed 18 defect structures with PBEsol, and then, with r²SCAN, the best at each charge that the defect held. A relaxation stops, often at its first step in the second functional, once it is predicted to gain under 4 meV more in the first or 8 meV in the second, and that gain is counted. One that runs out of steps may have up to 50 meV left. The size correction (after Kumagai and Oba) uses a static permittivity of 9.4.", "Aligned by the mean electrostatic potential, HSE06's valence-band top lies 0.34 eV below r²SCAN's, and its conduction-band bottom 0.22 eV above r²SCAN's, whose gap is 1.91 eV with the supercell's settings. Unless it is said below, a deep level stays put while those edges move, so its depth changes by that edge's shift.", "With r²SCAN, VASP also relaxed the states that are stable or nearly so in a larger supercell, of 128 atoms whose images lie 15.9 Å apart, and corrected them likewise. That changed their energies by −0.04 eV at +1, −0.07 eV at 0, −0.11 eV at 0 with the electron trapped and +0.04 eV at −1. The results include those changes, while the structures, the relaxation that follows a capture and any other state's energy are the first cell's. Counting from the valence-band top, the first cell alone gave (+1/−1) at 1.68 eV.", "The level (+1/−1) takes more than one electron at once (negative U), and there the charge 0 lies 0.27 eV higher with its electron self-trapped (and its self-interaction taken out).", "At a charge of +1, it has 1 S at 1.35 Å, and one Zn atom has moved 0.9 Å away from it. At a charge of −1, it has 2 Zn at 1.75 Å.", "The following capture's numbers are only for information, and aren't settled, since one of its two states is never stable. At a charge of 0 the defect can capture a hole from the valence-band top, which frees 1.99 eV. The atoms then move, by 4.1 amu^½ Å in mass-weighted distance, and give 1.11 eV to phonons, so the emission peaks at 0.88 eV. Of that relaxation, 0.08 eV is the correction for the cell's size, mostly for the ions' polarisation beyond it. The motion and its forces are only those within the cell. By the forces that set off that motion, the phonons' mean energy is 136 meV, and so the Huang–Rhys factor is 8.2. That makes the band 0.91 eV wide at half its height in the cold, and 0.92 eV at 300 K. The two states' parabolas cross 0.17 eV up, which is the classical barrier to capture without light. Any error in HSE06's gap passes into these energies. This capture is at the level (+1/0), 1.99 eV above the valence-band top and 0.48 eV below the conduction-band bottom. That isn't among the levels above, since the state at a charge of 0 misses being stable by 0.27 eV where it comes nearest. In that state the electron traps itself. 34% of its orbital is on one S, with 22% on one Zn and 13% on one H nearby. The S's bond to H, of 1.35 Å, lengthens by 0.33 Å, and its 3 bonds to Zn, of 2.45 Å, shorten by 0.10 Å. The S moves 0.21 Å relative to those neighbours.", "With the Fermi level at the valence-band top, the formation energy is 2.57 eV at a charge of 0. By these runs that charge is never stable."]}, "run_times": {"this_property": ["Our DFT code, r²SCAN single point (16 atoms, 3×3×3 k-mesh): 11 s on 4 vCPUs (AMD EPYC).", "Our DFT code, HSE06 single point with band energies (16 atoms, 3×3×3 k-mesh, bands at 1 k-point): 40 s on 16 vCPUs (AMD EPYC).", "Our DFT code, r²SCAN single point with band energies (16 atoms, 4×4×4 k-mesh, bands at 4 k-points): 17 s on 4 vCPUs (AMD EPYC).", "Our DFT code, r²SCAN DFPT Γ-point phonons, permittivity and Born charges with their ground state (16 atoms, 4×4×4 k-mesh, further k-points of its own for the field's response): 63 s on 16 vCPUs (AMD EPYC).", "pydefect, finite-size charge corrections, 25 runs: 1 to 6 s each on 4 vCPUs, summing to 56 s.", "Its runs, timed or not, include those on the perfect crystal, and any on an element, but not those behind its hull of competing phases."]}}